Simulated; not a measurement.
{"title": "an adsorbed AlH₂ taking H from the terrace, and leaving as AlH₃, on Al(111) with 1 H on the cell's terrace", "sort": "a metal adatom's uptake of a ligand, and its desorption", "process": "chemical etching, by neutral molecules or atoms in a vacuum, with no ions, light or solvent", "equation": "*AlH₂ + *H → AlH₃(g)", "notation": "A star marks an atom or group that is bound to the metal, and (g) one molecule in the gas. The adatom is written with every ligand that touches it, whether or not that also touches the terrace.", "surface": "Al(111), with one Al adatom as *AlH₂, and 1 further H on the terrace in each cell (0.9 per nm²). A learned potential relaxed 240 arrangements, and DFT 3 of the lowest that have just those ligands on the adatom, a further H near it and a whole terrace. The lowest that kept those ligands and the terrace in DFT is used, and another form may be lower.", "series": [{"series": "A metal's adatom takes a ligand from the terrace and desorbs (the metal and its face: Al on Al(111); the atoms of that element that it already has: 2; its other ligands, which are O atoms: 0; the atoms of that element on the cell's terrace: 1)", "what_changes": "the element that it takes", "here": "H"}, {"series": "A metal's adatom takes a ligand from the terrace and desorbs (the metal and its face: Al on Al(111); the element that it takes: H; its other ligands, which are O atoms: 0; the atoms of that element on the cell's terrace: 1)", "what_changes": "the atoms of that element that it already has", "here": 2}, {"series": "A metal's adatom takes a ligand from the terrace and desorbs (the metal and its face: Al on Al(111); the element that it takes: H; the atoms of that element that it already has: 2; its other ligands, which are O atoms: 0)", "what_changes": "the atoms of that element on the cell's terrace", "here": 1}], "method": {"slab": "The slab was cut from the bulk crystal, with 4 atomic layers. The lowest 2 are held at the bulk's places. For this record DFT relaxed all but the 32 held atoms of the slab's 68 (Al₆₅H₃), in a periodic cell of 11.28 by 11.28 Å at 120° (1.10 nm²) that is 22.5 Å high.", "dft": "Plane-wave PAW DFT, with a cutoff of 510 eV (around which the plane waves fade out), a 3×3 mesh of k-points centred on Γ, Gaussian smearing of 0.2 eV and a dipole correction. Each gas is one molecule in a box, at the same cutoff. Structures were converged on r²SCAN+rVV10's own forces, to 0.03 eV/Å unless a doubt says otherwise, by our optimiser, in which a learned potential only chooses the next point. Each energy is then a single point with a search for lower electronic states, magnetic ones included. The values in rev-vdW-DF2 and RPBE are such single points on r²SCAN+rVV10's structures, and not those methods' own minima or saddles. RPBE has no dispersion term, so can put a state that dispersion binds, as it does a large adsorbed molecule, far too high.", "search": "Paths were searched with the potential PET-MAD (PET-MAD-S 1.6, learned from r²SCAN without spin), with D3(BJ) added. From 2 choices of reacting atoms it relaxed 96 poses with the bonds half made, tried to climb from 3 of them to saddles, and drove the bonds from 10 other starts, and found 10 paths, repeats included. The choices were of these sorts: with H pulled along the terrace; with H pulled off the terrace. 5 of the lowest paths were then tried in DFT. Each saddle has a negative curvature in DFT, and was followed down on both sides. A lower path, or another reaction altogether, may exist. Beside those counts, a second search from 23 new starts, with another learned potential, offered DFT two further paths. DFT's choice at that stage came from it. The path from those searches leaves out a move of over 1 Å on the terrace. So a learned potential tried 233 hops, turns and uptakes, in search of a whole route, with any minima that the terrace's symmetry or an exchange of like atoms relates taken as one. DFT sized 3 routes, by a few steps of relaxation at new minima, and across the proposed modes of new saddles. The record gives the best that DFT then followed, with each saddle converged and followed down on both sides. Not every saddle's vibrations were calculated, and at those without, only a few directions were tested for a second negative curvature.", "zero_point_terms": "They are harmonic, from the vibrations of 9 atoms at and around the reacting bonds, with all the others held.", "warnings": "The optimiser's points go through the program's interface for dynamics, which can warn of a trajectory's energy whenever the search jumps to an unrelated structure. A real change of electronic state at a given structure shows against its single point, and is then listed as a doubt."}, "known_errors": ["This sort of step hasn't been checked against measurements. In a related check of 14 measured bonds of H, O, Cl and I atoms to metals, r²SCAN+rVV10 overbound by a mean 12% (28% in the four with a halogen), where RPBE erred by 5%.", "In 25 such steps whose site and path were searched again, from other seeds and harder, the barrier moved by a mean 0.09 eV (16%). It fell by 0.1 to 0.2 eV in four, and rose by 0.1 to 0.5 eV in six. ", "Energies are electronic ones, extrapolated to no smearing, with no zero-point, thermal or entropy terms and no spin–orbit coupling. They hold for this slab and coverage, and the slab's size wasn't varied for this case.", "The adatom stands for one that a step edge, an ion or earlier etching has supplied, and the cost of making it isn't included. Real metals often etch through a thicker reacted layer, or as dimers and trimers, which weren't calculated."], "doubts": ["Some of these results are doubtful; see the notes after them."], "reacting_bonds": {"mechanism_searched": "The adatom binds one more H, which may also stay bound to the terrace. The path ends at the adsorbed AlH₃, if that has a minimum, and the desorption is then given only as an energy.", "bonds_to_form": ["Al65–H68"], "bonds_free_to_break_or_stay": ["Al64–H68"]}, "outcome": "Two saddles were found on the path. The step's largest rise is from the path's end to the products apart. The barrier's saddle is that of the approach across the terrace, with the new bond's atoms still 3.5 Å apart. The new bond forms over another saddle than the barrier's, which r²SCAN+rVV10 puts at +0.02 eV from the surface before the step. At the path's end the new ligand is on 1 terrace atom.", "values": [{"quantity": "barrier", "definition": "The energy of saddle 1 less that of the surface before the step. It's the path's largest rise from a minimum to a later saddle.", "eV": {"r²SCAN+rVV10": 0.12, "rev-vdW-DF2": 0.07, "RPBE": 0.07}, "agreement": "The slab's 2 methods with dispersion span 0.05 eV, or 42% of r²SCAN+rVV10's value.", "zero_point_term_to_add_eV": {"r²SCAN+rVV10": -0.03}}, {"quantity": "reverse barrier", "definition": "The energy of saddle 1 less that of the path's end. It's the largest such rise on the way back from the path's end, from a minimum that has the new bond, and before any clearly lower one that lacks it.", "eV": {"r²SCAN+rVV10": 0.61, "rev-vdW-DF2": 0.54, "RPBE": 0.57}, "agreement": "The slab's 2 methods with dispersion span 0.07 eV, or 11% of r²SCAN+rVV10's value.", "zero_point_term_to_add_eV": {"r²SCAN+rVV10": -0.08}}, {"quantity": "largest rise", "definition": "Each method's own largest rise from one state to a later one, between the reactants and the products, among the states that it calculated. In r²SCAN+rVV10 it's from the path's end to the products apart.", "eV": {"r²SCAN+rVV10": 1.46, "rev-vdW-DF2": 1.27, "RPBE": 0.89}, "agreement": "The slab's 2 methods with dispersion span 0.19 eV, or 13% of r²SCAN+rVV10's value.", "zero_point_term_to_add_eV": {"r²SCAN+rVV10": -0.08}}, {"quantity": "reaction energy", "definition": "The energy of the products apart less that of the surface before the step. It's negative where the step releases energy. The surface after was relaxed from an earlier path's end, and may not be in its lowest form.", "eV": {"r²SCAN+rVV10": 0.96, "rev-vdW-DF2": 0.81, "RPBE": 0.39}, "agreement": "The slab's 2 methods with dispersion agree on the sign, and span 0.15 eV, or 16% of r²SCAN+rVV10's value. RPBE, without dispersion, has the same sign as r²SCAN+rVV10.", "zero_point_term_to_add_eV": {"r²SCAN+rVV10": -0.04}}, {"quantity": "reaction energy before anything leaves", "definition": "The energy of the path's end less that of the surface before the step. The path's end may not be the adsorbed product's lowest form.", "eV": {"r²SCAN+rVV10": -0.49, "rev-vdW-DF2": -0.47, "RPBE": -0.5}, "agreement": "The slab's 2 methods with dispersion agree on the sign, and span 0.02 eV, or 4% of r²SCAN+rVV10's value. RPBE, without dispersion, has the same sign as r²SCAN+rVV10.", "zero_point_term_to_add_eV": {"r²SCAN+rVV10": 0.05}}, {"quantity": "desorption energy of what leaves", "definition": "The energy of the products apart less that of the path's end. It includes the surface's relaxation afterwards, and no barrier to it was searched for. The path's end may not be the adsorbed product's lowest form.", "eV": {"r²SCAN+rVV10": 1.46, "rev-vdW-DF2": 1.27, "RPBE": 0.89}, "agreement": "The slab's 2 methods with dispersion agree on the sign, and span 0.19 eV, or 13% of r²SCAN+rVV10's value. RPBE, without dispersion, has the same sign as r²SCAN+rVV10.", "zero_point_term_to_add_eV": {"r²SCAN+rVV10": -0.08}}, {"quantity": "reaction energy to the lowest adsorbed product found", "definition": "The energy of the lowest adsorbed product of a separate search, to which no path is given, less that of the surface before the step. In it the adatom is on 3 terrace atoms, and has H at 1.58 Å (clear of the terrace), H at 1.70 Å (on 1 terrace atom) and H at 1.70 Å (on 1 terrace atom).", "eV": {"r²SCAN+rVV10": -0.54, "rev-vdW-DF2": -0.52, "RPBE": -0.55}, "agreement": "The slab's 2 methods with dispersion agree on the sign, and span 0.02 eV, or 4% of r²SCAN+rVV10's value. RPBE, without dispersion, has the same sign as r²SCAN+rVV10.", "zero_point_term_to_add_eV": {"r²SCAN+rVV10": 0.05}}, {"quantity": "desorption energy from the lowest adsorbed product found", "definition": "The energy of the products apart less that of this adsorbed product. No barrier to it was searched for.", "eV": {"r²SCAN+rVV10": 1.51, "rev-vdW-DF2": 1.32, "RPBE": 0.93}, "agreement": "The slab's 2 methods with dispersion agree on the sign, and span 0.19 eV, or 13% of r²SCAN+rVV10's value. RPBE, without dispersion, has the same sign as r²SCAN+rVV10.", "zero_point_term_to_add_eV": {"r²SCAN+rVV10": -0.08}}], "rate_constants": {"about": "log₁₀ of rates in s⁻¹ over one saddle at one site, by harmonic transition-state theory. Each takes its method's energies, and r²SCAN+rVV10's quantum vibrations of the atoms that the zero-point terms cover, with those under 50 cm⁻¹ raised to that. The spread is that of the methods with dispersion. It isn't the whole error, since tunnelling, other paths, anharmonic motion and the other atoms' entropy are left out. None is given where a barrier is too low for the theory, or from a molecule that the method binds by under 3kT. They haven't been checked against measurements, and aren't rates of growth or etching.", "tables": [{"of": "From the surface before the step over saddle 1. The products lie above this saddle, so the whole step can be far slower.", "rates": [{"celsius": 25, "log10_per_second": {"r²SCAN+rVV10": 11.4, "rev-vdW-DF2": null, "RPBE": null}}]}, {"of": "Backwards from the path's end over saddle 1.", "rates": [{"celsius": 25, "log10_per_second": {"r²SCAN+rVV10": 3.9, "rev-vdW-DF2": 5.1, "RPBE": 4.6}, "spread_in_decades": 1.2}, {"celsius": 250, "log10_per_second": {"r²SCAN+rVV10": 8.1, "rev-vdW-DF2": 8.7, "RPBE": 8.5}, "spread_in_decades": 0.6}, {"celsius": 600, "log10_per_second": {"r²SCAN+rVV10": 10.3, "rev-vdW-DF2": 10.7, "RPBE": 10.6}, "spread_in_decades": 0.4}]}]}, "states": {"about": "All of these are r²SCAN+rVV10's, unless a key names another method. An atom's number is its place in the cell, and a bonded neighbour is any atom within about 1.3 times the sum of the covalent radii, which at a saddle can be a mere contact. Energies count from the surface before the step, with any arriving gas far away. An imaginary wavenumber is from DFT's curvature along a direction that the optimiser's model gave, so its size is a lower limit. Stiff vibrations are the harmonic ones above 1300 cm⁻¹, of the atoms around the reacting bonds alone. Bader's charges are left out where their basins were doubtful, and on a slab with covalent bonds between like atoms, where their signs can mislead. Löwdin's are on another scale, and are too positive by the electrons that their orbitals miss, as their mean shows. Where a molecule has no bound empty level, its LUMO is a state of its box. The dipole is the whole cell's, and is positive where its positive end is on top.", "in_order": [{"state": "the surface before the step", "is": "a minimum", "energy_eV": 0.0, "lengths_Å": {"Al65–H68": 3.46, "Al64–H68": 1.85}, "stiff_vibrations_per_cm": [1389, 1896], "bonded_neighbours_Å": {"Al64": "H68 1.85, 9 Al at 2.75 to 2.98", "Al65": "H66 1.58, H67 1.72, Al53 2.61, Al49 2.62, Al52 2.70", "H68": "Al63 1.82, Al64 1.85, Al52 2.02"}, "loewdin_charges_e": {"Al64": 0.14, "Al65": 0.39, "H68": -0.12, "mean of all atoms": 0.05}, "work_function_eV": 4.31, "dipole_e_Å": -0.09}, {"state": "the path's start", "is": "a minimum", "energy_eV": 0.0, "lengths_Å": {"Al65–H68": 3.46, "Al64–H68": 1.85}, "stiff_vibrations_per_cm": [1389, 1896]}, {"state": "saddle 1", "is": "a saddle", "energy_eV": 0.12, "lengths_Å": {"Al65–H68": 3.49, "Al64–H68": 1.66}, "angles_deg": {"Al64–H68–Al65": 91}, "imaginary_wavenumber_per_cm": 398, "stiff_vibrations_per_cm": [1389, 1559, 1901], "bonded_neighbours_Å": {"Al64": "H68 1.66, 9 Al at 2.78 to 2.95", "Al65": "H66 1.58, H67 1.71, Al49 2.62, Al53 2.62, Al52 2.71", "H68": "Al64 1.66"}, "loewdin_charges_e": {"Al64": 0.09, "Al65": 0.4, "H68": -0.12, "mean of all atoms": 0.05}, "work_function_eV": 4.37, "dipole_e_Å": -0.14, "other_bonds_since_the_reactants": "Al52–H68 and Al63–H68 parted"}, {"state": "intermediate 1", "is": "a minimum", "energy_eV": 0.01, "lengths_Å": {"Al65–H68": 3.3, "Al64–H68": 1.62}, "other_bonds_since_the_reactants": "Al52–H68 and Al63–H68 parted"}, {"state": "saddle 2", "is": "a saddle", "energy_eV": 0.02, "lengths_Å": {"Al65–H68": 2.76, "Al64–H68": 1.63}, "angles_deg": {"Al64–H68–Al65": 101}, "imaginary_wavenumber_per_cm": 112, "bonded_neighbours_Å": {"Al64": "H68 1.63, 9 Al at 2.83 to 3.10", "Al65": "H66 1.58, H67 1.70, Al49 2.59, Al52 2.69, Al53 2.76", "H68": "Al64 1.63"}, "loewdin_charges_e": {"Al64": 0.09, "Al65": 0.45, "H68": -0.14, "mean of all atoms": 0.05}, "work_function_eV": 4.42, "dipole_e_Å": -0.18, "other_bonds_since_the_reactants": "Al52–H68 and Al63–H68 parted"}, {"state": "the path's end", "is": "a minimum", "energy_eV": -0.49, "lengths_Å": {"Al65–H68": 1.7, "Al64–H68": 1.81}, "stiff_vibrations_per_cm": [1393, 1447, 1905], "bonded_neighbours_Å": {"Al64": "H68 1.81, 10 Al at 2.78 to 2.92", "Al65": "H66 1.58, H68 1.70, H67 1.70, Al49 2.62, Al52 2.78, Al64 2.78", "H68": "Al65 1.70, Al64 1.81"}, "loewdin_charges_e": {"Al64": 0.12, "Al65": 0.52, "H68": -0.14, "mean of all atoms": 0.05}, "work_function_eV": 4.3, "dipole_e_Å": -0.11, "other_bonds_since_the_reactants": "Al64–Al65 formed, and Al52–H68, Al53–Al65 and Al63–H68 parted"}, {"state": "the surface after the step", "is": "a minimum", "bonded_neighbours_Å": {"Al64": "9 Al at 2.82 to 2.83"}, "loewdin_charges_e": {"Al64": 0.05, "mean of all atoms": 0.05}, "work_function_eV": 4.14, "dipole_e_Å": 0.0}, {"state": "the leaving gas", "is": "a molecule of AlH₃", "lengths_Å": {"Al65–H68": 1.58}, "stiff_vibrations_per_cm": [1937, 1941, 1942], "bonded_neighbours_Å": {"Al65": "H67 1.58, H68 1.58, H66 1.58", "H68": "Al65 1.58"}, "bader_charges_e": {"Al65": 2.27, "H68": -0.76}, "loewdin_charges_e": {"Al65": 0.77, "H68": -0.2, "mean of all atoms": 0.04}, "homo_lumo_gap_eV": {"r²SCAN+rVV10": 5.46}}]}, "structures": {"about": "Positions in Å of the reacting groups and the atoms that hold them, with the vacuum along +z. The minima and saddles are r²SCAN+rVV10's. The slab is periodic in its plane, so two bonded atoms may be printed a cell apart.", "the path's start": "Al49 -0.09 6.54 12.95; Al52 1.48 4.06 13.06; Al53 2.91 6.57 12.93; Al63 0.00 1.57 12.88; Al64 -1.49 4.10 12.89; Al65 1.44 5.95 14.99; H66 1.44 6.30 16.54; H67 1.51 4.24 14.83; H68 -0.17 3.15 13.77", "saddle 1": "Al49 -0.08 6.55 12.93; Al52 1.49 4.04 12.99; Al53 2.91 6.57 12.94; Al63 -0.01 1.63 12.91; Al64 -1.46 4.09 13.03; Al65 1.40 5.87 14.98; H66 1.39 6.21 16.53; H67 1.45 4.18 14.76; H68 -0.91 3.32 14.38", "saddle 2": "Al49 -0.06 6.60 12.86; Al52 1.48 3.97 12.96; Al53 2.86 6.55 13.00; Al63 0.00 1.62 12.85; Al64 -1.40 4.10 13.22; Al65 1.13 5.71 14.98; H66 1.09 6.06 16.52; H67 1.46 4.06 14.74; H68 -1.18 4.20 14.84", "the path's end": "Al49 0.00 6.58 12.92; Al52 1.45 4.04 13.02; Al53 2.84 6.53 12.88; Al63 0.00 1.61 12.84; Al64 -1.45 4.04 13.02; Al65 0.00 5.15 15.12; H66 0.01 5.68 16.60; H67 1.28 4.05 14.82; H68 -1.28 4.06 14.82"}, "notes_on_the_results": {"doubts": ["At saddle 1 none of the step's own bonds is clearly forming or breaking: each is either well beyond a bond's length or little changed by the unstable mode, in which H68 moves most. So it's either a very loose saddle or that of another motion on the way, such as a group's turning. Values that rest on it are this path's, and a better path may lie lower."]}, "run_times": ["search for an adatom's site with the learned potential PET-MAD and D3(BJ), 2 runs (68 atoms): 403 to 466 s each on 16 vCPUs (AMD EPYC, Intel Xeon).", "r²SCAN+rVV10 relaxation, with the learned potential PET-MAD choosing the steps, 9 runs (64 to 68 atoms): 35 to 125 s each on 16 vCPUs (AMD EPYC, AMD EPYC 9755, Intel Xeon).", "r²SCAN+rVV10 single point, with a search for lower electronic states, 15 runs (64 to 68 atoms): 84 to 304 s each on 16 vCPUs (AMD EPYC, AMD EPYC 9755, Intel Xeon).", "r²SCAN+rVV10 relaxations of a molecule in the DFT code, from several shapes and spins (4 atoms): 35 s on 8 vCPUs (AMD EPYC).", "search for the step's paths with the learned potential PET-MAD and D3(BJ) (68 atoms): 791 s on 16 vCPUs (AMD EPYC).", "starts for a second search with the learned potential PET-MAD and D3(BJ) (68 atoms): 176 s on 8 vCPUs (AMD EPYC).", "searches for saddles and their ends with a learned potential, and not DFT, 6 runs (68 atoms): 43 to 160 s each on one shared H100.", "single points on a second search's paths with the learned potential PET-MAD and D3(BJ) (68 atoms): 43 s on 4 vCPUs (Intel Xeon).", "r²SCAN+rVV10 search for saddles and their ends in the DFT code, with the learned potential PET-MAD choosing the steps, 2 runs (68 atoms): 846 to 1,076 s each on 16 vCPUs (AMD EPYC 9755, Intel Xeon).", "r²SCAN+rVV10 relaxation of a molecule in the DFT code, with the learned potential PET-MAD choosing the steps, 2 runs (4 atoms): 21 to 23 s each on 8 vCPUs (AMD EPYC).", "r²SCAN+rVV10 single point of a molecule in the DFT code, with a search for lower electronic states, 2 runs (4 atoms): 16 to 27 s each on 8 vCPUs (AMD EPYC).", "rev-vdW-DF2 single point of a molecule in the DFT code, with a search for lower electronic states (4 atoms): 14 s on 8 vCPUs (Intel Xeon).", "RPBE single point of a molecule in the DFT code, with a search for lower electronic states (4 atoms): 7 s on 8 vCPUs (AMD EPYC).", "rev-vdW-DF2 single point, with a search for lower electronic states, 2 runs (68 atoms): 64 to 134 s each on 16 vCPUs (AMD EPYC, Intel Xeon).", "RPBE single point, with a search for lower electronic states, 2 runs (68 atoms): 68 to 79 s each on 16 vCPUs (Intel Xeon).", "rev-vdW-DF2 single points on 3 structures in the DFT code, with a search for lower electronic states, 2 runs (68 atoms): 190 to 401 s each on 16 vCPUs (AMD EPYC, AMD EPYC 9755).", "RPBE single points on 3 structures in the DFT code, with a search for lower electronic states, 2 runs (68 atoms): 136 to 300 s each on 16 vCPUs (AMD EPYC, AMD EPYC 9755).", "r²SCAN+rVV10 force constants by finite differences in the DFT code, 6 runs (64 to 68 atoms): 267 to 747 s each on 16 vCPUs (AMD EPYC, AMD EPYC 9755, Intel Xeon).", "r²SCAN+rVV10 force constants by finite differences in the DFT code (4 atoms): 45 s on 8 vCPUs (AMD EPYC).", "relaxations with a learned potential, and not DFT (68 atoms): 1 s on one shared H100.", "r²SCAN+rVV10 rough relaxation of a proposed saddle across its mode in the DFT code, with the learned potential PET-MAD choosing the steps, 9 runs (68 atoms): 45 to 93 s each on 16 vCPUs (AMD EPYC 9755, Intel Xeon 6975P-C).", "r²SCAN+rVV10 rough relaxation of a proposed minimum in the DFT code, with the learned potential PET-MAD choosing the steps, 6 runs (68 atoms): 44 to 132 s each on 16 vCPUs (AMD EPYC 9755)."]}